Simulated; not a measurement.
{"formula": "Hg2CdTe2Se", "space_group": "Cmc2_1", "property": "Seebeck coefficient against doping and temperature", "of": {"carriers": "holes"}, "method": {"name": "Boltzmann equation at a constant relaxation time, on HSE06's bands with spin–orbit coupling, as our own script fitted them to its levels and r²SCAN's", "program": "The DFT code and BoltzTraP2 26.3.1", "known_error": "In our tests on five undoped semimetals at 300 K, it had the wrong sign in two, and missed the measured coefficients by 8 to 79 μV/K, while it gave another, Fe₂VAl, a false gap of about 1 eV. In later tests with the DFT code on ScAs and WSi₂, whose bands overlap by over 1 eV, it had the right signs, and missed their small coefficients by up to 7 μV/K. In our tests on 16 doped crystals with gaps under 1 eV in r²SCAN, it missed 66 measured coefficients by 20 μV/K in the median, and nine in ten by under 70."}, "notes": ["BoltzTraP2 interpolated the bands from 102 k-points that symmetry leaves distinct, and misses further points near the edges by about 4 meV.", "The undoped values hang on the gap, and the coefficient above all on the assumption that electrons and holes have the same relaxation time. At 300 K they hold only for a perfect crystal, since a real one's defects can outnumber so few carriers.", "Each mass is that of one parabolic band with as many holes and the same conductivity or Seebeck coefficient. Those are of the holes alone, and count the undoped crystal's own among them.", "The values without an axis are for grains of all orientations side by side.", "While one sign of carrier conducts, the coefficient depends on how the relaxation time changes with energy, and not on its length. The second set of values has scattering in proportion to the density of states, which in doped crystals missed measurements by more, nearly always falling short, and sometimes had the wrong sign.", "Doping only moves the Fermi level in the static crystal's bands, which is crude at 10²¹ per cm³. Phonon drag and polarons are left out, and whether the crystal can be so doped or so heated isn't calculated."], "caution": "Some of these results are doubtful; see the notes after them.", "structure": {"cell": {"a": 13.534, "b": 7.8, "c": 7.412}, "sites": [["Hg", "8b", 0.162, 0.1741, 0], ["Cd", "4a", 0, 0.3512, 0.4734], ["Te", "8b", 0.1625, 0.1696, 0.6183], ["Se", "4a", 0, 0.3384, 0.1166]], "relaxed_in": "r²SCAN+rVV10", "starting_structure": "a calculated one from the Alexandria database"}, "values": {"net_doping_per_cm3": [1e+18, 1e+19, 1e+20, 1e+21], "seebeck_coefficient_microvolt_per_K": {"300 K": [413, 238, 109, 28], "600 K": [-13, 335, 180, 53], "900 K": [-124, 189, 225, 77]}, "seebeck_coefficient_with_scattering_by_density_of_states_microvolt_per_K": {"300 K": [222, 118, 63, 8], "600 K": [-249, -184, 99, 15], "900 K": [-133, -218, -15, 26]}, "seebeck_coefficient_by_axis_microvolt_per_K": {"a": {"300 K": [396, 221, 100, 24], "600 K": [-6, 322, 170, 46], "900 K": [-124, 181, 215, 67]}, "b": {"300 K": [408, 234, 106, 28], "600 K": [0, 333, 178, 53], "900 K": [-118, 197, 224, 74]}, "c": {"300 K": [453, 274, 121, 30], "600 K": [-35, 354, 192, 61], "900 K": [-131, 190, 237, 89]}}, "conductivity_over_relaxation_time_1e18_per_ohm_m_s": {"300 K": [0.051, 0.45, 3.7, 31], "600 K": [0.12, 0.4, 3.6, 30], "900 K": [0.65, 0.54, 3.5, 29]}, "conductivity_over_relaxation_time_by_axis_1e18_per_ohm_m_s": {"a": {"300 K": [0.065, 0.56, 3.9, 29], "600 K": [0.13, 0.44, 3.8, 28], "900 K": [0.67, 0.55, 3.5, 26]}, "b": {"300 K": [0.055, 0.48, 3.8, 32], "600 K": [0.12, 0.41, 3.7, 31], "900 K": [0.64, 0.54, 3.6, 29]}, "c": {"300 K": [0.033, 0.32, 3.4, 33], "600 K": [0.11, 0.35, 3.4, 32], "900 K": [0.65, 0.51, 3.4, 31]}}, "undoped_seebeck_coefficient_microvolt_per_K": {"300 K": -362, "600 K": -194, "900 K": -144}, "undoped_seebeck_coefficient_with_scattering_by_density_of_states_microvolt_per_K": {"300 K": -381, "600 K": -174, "900 K": -117}, "undoped_seebeck_coefficient_by_axis_microvolt_per_K": {"a": {"300 K": -346, "600 K": -190, "900 K": -143}, "b": {"300 K": -354, "600 K": -189, "900 K": -140}, "c": {"300 K": -389, "600 K": -203, "900 K": -150}}, "undoped_conductivity_over_relaxation_time_1e18_per_ohm_m_s": {"300 K": 0.0076, "600 K": 0.22, "900 K": 0.77}, "undoped_conductivity_over_relaxation_time_by_axis_1e18_per_ohm_m_s": {"a": {"300 K": 0.0082, "600 K": 0.23, "900 K": 0.8}, "b": {"300 K": 0.0075, "600 K": 0.21, "900 K": 0.75}, "c": {"300 K": 0.0072, "600 K": 0.21, "900 K": 0.77}}, "undoped_carriers_of_each_sign_per_cm3": {"300 K": 9500000000000000.0, "600 K": 3.7e+17, "900 K": 1.7e+18}, "fermi_level_below_the_valence_band_top_eV": {"300 K": [-0.06, 0.01, 0.11, 0.4], "600 K": [-0.18, -0.06, 0.08, 0.39], "900 K": [-0.27, -0.16, 0.04, 0.37]}, "conductivity_mass_in_electron_masses": {"300 K": [0.55, 0.62, 0.76, 0.9], "600 K": [0.71, 0.72, 0.77, 0.93], "900 K": [0.78, 0.78, 0.81, 0.98]}, "seebeck_mass_in_electron_masses": {"300 K": [0.54, 0.61, 0.86, 0.92], "600 K": [0.77, 0.79, 0.86, 0.9], "900 K": [0.85, 0.85, 0.88, 0.9]}, "highest_power_factor_over_relaxation_time_1e10_W_per_m_K2_s": {"300 K": 4.4, "600 K": 13, "900 K": 22}, "doping_at_that_power_factor_per_cm3": {"300 K": 1e+20, "600 K": 2e+20, "900 K": 3e+20}, "seebeck_coefficient_at_that_power_factor_microvolt_per_K": {"300 K": 97, "600 K": 132, "900 K": 142}, "with_a_coefficient_of_at_least_100_microvolt_per_K": {"highest_power_factor_over_relaxation_time_1e10_W_per_m_K2_s": {"300 K": 4.4}, "doping_at_that_power_factor_per_cm3": {"300 K": 1e+20}, "seebeck_coefficient_at_that_power_factor_microvolt_per_K": {"300 K": 101}}, "gap_of_these_bands_eV": 0.25}, "ground_state": {"method": "r²SCAN+rVV10", "program": "dft", "energy_above_hull_meV_per_atom": 36, "magnetic_order": "none"}, "notes_on_the_results": {"notes": ["The bands are r²SCAN's, corrected by a fit to HSE06's own levels at 50 k-points. Near the edges the fit misses a point that is left out of it by about 16 meV, on average.", "The bands have a gap of 0.25 eV, against next to no gap or overlap in r²SCAN with spin–orbit coupling.", "Within 0.3 eV of their top, the valence bands have maxima at Γ (one valley) and at Γ (one valley, 0.06 eV lower).", "If the real crystal has a gap, even HSE06 may leave it too narrow or closed, since the structure was relaxed without one, which can move the bonds that set it.", "The undoped crystal's own electrons and holes change the coefficient by 10 μV/K or more up to 10¹⁹ per cm³ at 600 K and up to 10¹⁹ at 900 K, and the second set's often at heavier doping and lower temperature too. Those values, of which some even have their sign reversed, hang on the gap, and on giving electrons and holes the same relaxation time.", "The highest power factor is sought among the dopings of 10¹⁷ to 10²¹ per cm³ that give the coefficient the carriers' own sign, and leave the Fermi level within 0.5 eV of the gap. At 300 K its coefficient is under 100 μV/K in size, so the carriers' own conduction of heat would leave a poor thermoelectric.", "The remaining notes are on the crystal's structure and ground state.", "The ground state's bands, in r²SCAN+rVV10, touch or overlap only slightly, and that functional can close a real gap."]}, "run_times": {"this_property": ["r²SCAN single point (12 atoms, 3×3×3 k-mesh): 14 s on 4 vCPUs (AMD EPYC).", "r²SCAN single point (12 atoms, 240 k-points): 23 s on 16 vCPUs (AMD EPYC).", "r²SCAN single point with band energies (12 atoms, 120 k-points, bands at 122 k-points): 32 s on 16 vCPUs (AMD EPYC).", "r²SCAN single point with band energies, 2 runs (12 atoms, 120 k-points, bands at 4 k-points): 39 s each on 4 vCPUs (AMD EPYC).", "r²SCAN+SOC single point with band energies, 7 runs (12 atoms, 128 k-points): from 48 s (bands at 8 k-points) to 1.9 min (bands at 69 k-points) on 16 vCPUs (AMD EPYC), summing to 7.8 min.", "Gaussian-process model of a hybrid's correction to the bands, 4 runs: 1 to 2 s each on 4 vCPUs (AMD EPYC), summing to 7 s.", "HSE06+SOC single point with band energies, 7 runs (12 atoms, 3×3×3 k-mesh, bands at 6 k-points, light settings): 5.0 to 7.2 min each on 16 vCPUs (AMD EPYC), summing to 41 min.", "BoltzTraP2, band interpolation and Boltzmann transport (12 atoms, 10 bands, 102 irreducible k-points): 8 s on 4 vCPUs (AMD EPYC).", "BoltzTraP2, band interpolation and search for valleys (12 atoms, 10 bands, 102 irreducible k-points): 6 s on 4 vCPUs (AMD EPYC).", "Together these used 13 vCPU-hours."]}}